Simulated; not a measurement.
{"formula": "PbMnO(BO3)", "space_group": "Pnma", "property": "phonon spectrum", "method": {"name": "harmonic phonons by finite displacements in r²SCAN+U", "program": "The DFT code for the forces and phonopy 4.13 for the interpolation, with our own scripts for the force constants and sums", "known_error": "In our tests of r²SCAN on magnetic insulators, mostly with a U, the highest optical frequency at Γ, without any longitudinal shift, was typically 1% from the measured one and at worst 35% (17 crystals), and the entropy, which lacks the spins' part, up to 22% too low (4)."}, "notes": ["The force constants are from frozen waves at 8 distinct wavevectors, on a superlattice that is at least 11 Å across.", "The LO–TO splitting is from Born charges and ε∞ found by perturbation theory with PBEsol+U, on the crystal as relaxed in PBEsol+U, with a U of 3.9 eV on Mn, so the longitudinal modes and the highest frequency are less sure than the rest.", "The optical frequencies at Γ are without the shift of the longitudinal modes.", "The sums over the modes are given whether or not the crystal survives to each temperature, and leave out anharmonicity, thermal expansion and the spins' part.", "An instability between the calculated wavevectors could be missed, as could a weak one to a uniform strain.", "The Debye temperature is that of a Debye spectrum with the same mean frequency, and can lie far from the usual one, which rests on the sound waves.", "The dispersion's lines are in the reciprocal axes of the conventional cell, and run from Γ up to the wave that doubles the primitive cell. A point with * is interpolated, which is least sure for the lowest branches, and can make a real mode imaginary. At ζ = 0 the longitudinal modes have their shift for that direction.", "Wavevectors q are in the reciprocal axes of the conventional cell.", "The vibrations are calculated without spin–orbit coupling, which can shift them with such heavy atoms.", "The remaining notes are on the crystal's structure and ground state.", "In our tests on oxides, the gap in r²SCAN with a U missed measured ones by 0.5 eV on average, and was about as often too wide as too narrow.", "r²SCAN+U can choose the wrong magnetic order, or give one to a crystal that really has none."], "values": {"has_imaginary_modes": false, "highest_frequency_cm-1": 1332, "optical_frequencies_at_gamma_cm-1": [47, 50, 62, 65, 72, 80, 85, 90, 91, 101, 108, 126, 133, 142, 151, 157, 161, 176, 181, 182, 184, 208, 216, 219, 221, 226, 237, 242, 244, 246, 269, 277, 279, 292, 298, 300, 323, 333, 344, 347, 351, 356, 356, 360, 388, 391, 421, 421, 460, 510, 515, 545, 569, 570, 571, 575, 588, 615, 615, 620, 622, 643, 653, 657, 657, 697, 697, 728, 732, 923, 934, 937, 937, 1153, 1162, 1166, 1169, 1257, 1286, 1287, 1326], "highest_longitudinal_frequency_at_gamma_cm-1": 1332, "frequencies_at_zone_boundary_cm-1": {"q = (0, 0, 1/2)": [40, 40, 49, 49, 55, 55, 68, 68, 85, 85, 100, 100, 110, 110, 111, 111, 151, 151, 161, 161, 177, 177, 196, 196, 203, 203, 221, 221, 231, 231, 257, 257, 261, 261, 266, 266, 300, 300, 309, 309, 327, 327, 347, 347, 364, 364, 376, 376, 409, 409, 463, 463, 514, 514, 554, 554, 575, 575, 591, 591, 614, 614, 635, 635, 640, 640, 660, 660, 697, 697, 732, 732, 929, 929, 937, 937, 1158, 1158, 1167, 1167, 1271, 1271, 1331, 1331], "q = (1/2, 0, 0)": [41, 41, 48, 48, 59, 59, 62, 62, 74, 74, 105, 105, 108, 108, 144, 144, 151, 151, 160, 160, 179, 179, 188, 188, 195, 195, 232, 232, 242, 242, 243, 243, 259, 259, 271, 271, 310, 310, 319, 319, 321, 321, 344, 344, 361, 361, 382, 382, 390, 390, 465, 465, 519, 519, 556, 556, 572, 572, 587, 587, 619, 619, 628, 628, 636, 636, 658, 658, 714, 714, 721, 721, 928, 928, 937, 937, 1157, 1157, 1168, 1168, 1271, 1271, 1315, 1315], "q = (1/2, 0, 1/2)": [41, 41, 49, 49, 57, 57, 70, 70, 70, 70, 107, 107, 111, 111, 121, 121, 153, 153, 160, 160, 182, 182, 189, 189, 201, 201, 240, 240, 246, 246, 249, 249, 255, 255, 262, 262, 310, 310, 317, 317, 324, 324, 343, 343, 361, 361, 386, 386, 388, 388, 454, 454, 517, 517, 554, 554, 572, 572, 591, 591, 618, 618, 633, 633, 642, 642, 654, 654, 714, 714, 720, 720, 930, 930, 936, 936, 1158, 1158, 1167, 1167, 1278, 1278, 1314, 1314], "q = (0, 1/2, 0)": [43, 43, 57, 57, 60, 60, 81, 81, 85, 85, 90, 90, 124, 124, 129, 129, 163, 163, 170, 170, 170, 170, 201, 201, 209, 209, 226, 226, 234, 234, 258, 258, 261, 261, 273, 273, 278, 278, 290, 290, 332, 332, 339, 339, 357, 357, 376, 376, 403, 403, 450, 450, 524, 524, 546, 546, 579, 579, 604, 604, 621, 621, 625, 625, 652, 652, 653, 653, 697, 697, 728, 728, 930, 930, 935, 935, 1165, 1165, 1208, 1208, 1281, 1281, 1305, 1305], "q = (0, 1/2, 1/2)": [46, 46, 51, 51, 53, 53, 84, 84, 90, 90, 95, 95, 125, 125, 126, 126, 131, 131, 170, 170, 181, 181, 203, 203, 216, 216, 225, 225, 235, 235, 240, 240, 253, 253, 262, 262, 286, 286, 315, 315, 331, 331, 344, 344, 356, 356, 361, 361, 410, 410, 451, 451, 524, 524, 548, 548, 587, 587, 594, 594, 616, 616, 622, 622, 653, 653, 659, 659, 697, 697, 729, 729, 930, 930, 935, 935, 1168, 1168, 1198, 1198, 1270, 1270, 1323, 1323], "q = (1/2, 1/2, 1/2)": [54, 54, 54, 54, 65, 65, 65, 65, 93, 93, 93, 93, 131, 131, 131, 131, 151, 151, 151, 151, 187, 187, 187, 187, 223, 223, 223, 223, 239, 239, 239, 239, 271, 271, 271, 271, 287, 287, 287, 287, 328, 328, 328, 328, 368, 368, 368, 368, 427, 427, 427, 427, 540, 540, 540, 540, 589, 589, 589, 589, 621, 621, 621, 621, 653, 653, 653, 653, 714, 714, 714, 714, 932, 932, 932, 932, 1180, 1180, 1180, 1180, 1294, 1294, 1294, 1294], "q = (1/2, 1/2, 0)": [57, 57, 57, 57, 65, 65, 65, 65, 89, 89, 89, 89, 133, 133, 133, 133, 159, 159, 159, 159, 189, 189, 189, 189, 220, 220, 220, 220, 245, 245, 245, 245, 268, 268, 268, 268, 293, 293, 293, 293, 332, 332, 332, 332, 357, 357, 357, 357, 428, 428, 428, 428, 540, 540, 540, 540, 589, 589, 589, 589, 621, 621, 621, 621, 653, 653, 653, 653, 714, 714, 714, 714, 932, 932, 932, 932, 1182, 1182, 1182, 1182, 1291, 1291, 1291, 1291]}, "dispersion_cm-1": {"(ζ, 0, 0)": {"ζ = 0": [0, 0, 0, 47, 50, 62, 65, 75, 80, 85, 90, 101, 108, 126, 133, 142, 143, 151, 157, 161, 176, 181, 182, 184, 214, 216, 219, 221, 226, 242, 244, 246, 252, 269, 278, 279, 292, 298, 300, 323, 344, 347, 347, 351, 356, 356, 360, 388, 391, 421, 456, 460, 510, 515, 545, 569, 570, 571, 575, 601, 615, 615, 620, 622, 646, 653, 657, 657, 697, 706, 728, 732, 923, 934, 937, 937, 1153, 1162, 1166, 1169, 1257, 1286, 1299, 1326], "ζ = 1/4*": [25, 30, 30, 46, 58, 62, 64, 73, 73, 83, 87, 102, 111, 124, 135, 143, 144, 155, 158, 160, 177, 181, 181, 186, 205, 206, 225, 232, 233, 239, 244, 246, 250, 267, 275, 282, 296, 299, 307, 320, 336, 337, 343, 352, 358, 361, 367, 384, 391, 409, 459, 464, 513, 518, 548, 566, 571, 574, 575, 597, 616, 618, 622, 625, 640, 648, 654, 660, 702, 711, 724, 729, 924, 932, 937, 937, 1154, 1160, 1167, 1169, 1261, 1281, 1305, 1324], "ζ = 1/2": [41, 41, 48, 48, 59, 59, 62, 62, 74, 74, 105, 105, 108, 108, 144, 144, 151, 151, 160, 160, 179, 179, 188, 188, 195, 195, 232, 232, 242, 242, 243, 243, 259, 259, 271, 271, 310, 310, 319, 319, 321, 321, 344, 344, 361, 361, 382, 382, 390, 390, 465, 465, 519, 519, 556, 556, 572, 572, 587, 587, 619, 619, 628, 628, 636, 636, 658, 658, 714, 714, 721, 721, 928, 928, 937, 937, 1157, 1157, 1168, 1168, 1271, 1271, 1315, 1315]}, "(0, ζ, 0)": {"ζ = 0": [0, 0, 0, 47, 50, 62, 65, 72, 85, 90, 90, 91, 101, 108, 126, 133, 142, 151, 157, 164, 181, 182, 184, 193, 208, 216, 219, 221, 226, 237, 242, 246, 247, 269, 277, 279, 292, 298, 300, 333, 344, 347, 349, 351, 356, 358, 360, 388, 391, 421, 421, 460, 510, 515, 545, 569, 570, 571, 588, 615, 615, 620, 620, 622, 643, 656, 657, 657, 697, 697, 728, 732, 923, 934, 937, 937, 1153, 1166, 1169, 1249, 1257, 1286, 1287, 1326], "ζ = 1/4*": [28, 41, 48, 51, 54, 60, 65, 80, 85, 90, 97, 99, 100, 119, 125, 135, 148, 153, 159, 167, 175, 193, 196, 198, 198, 201, 216, 231, 231, 235, 241, 244, 262, 274, 275, 279, 281, 291, 306, 310, 331, 336, 337, 347, 355, 365, 375, 383, 385, 415, 434, 457, 512, 521, 549, 563, 570, 581, 593, 611, 616, 618, 619, 627, 645, 653, 656, 657, 697, 697, 728, 730, 925, 934, 935, 936, 1158, 1169, 1181, 1231, 1271, 1285, 1292, 1320], "ζ = 1/2": [43, 43, 57, 57, 60, 60, 81, 81, 85, 85, 90, 90, 124, 124, 129, 129, 163, 163, 170, 170, 170, 170, 201, 201, 209, 209, 226, 226, 234, 234, 258, 258, 261, 261, 273, 273, 278, 278, 290, 290, 332, 332, 339, 339, 357, 357, 376, 376, 403, 403, 450, 450, 524, 524, 546, 546, 579, 579, 604, 604, 621, 621, 625, 625, 652, 652, 653, 653, 697, 697, 728, 728, 930, 930, 935, 935, 1165, 1165, 1208, 1208, 1281, 1281, 1305, 1305]}, "(0, 0, ζ)": {"ζ = 0": [0, 0, 0, 47, 50, 62, 65, 72, 80, 85, 90, 91, 101, 108, 132, 133, 142, 151, 161, 173, 176, 181, 182, 184, 208, 216, 219, 221, 230, 237, 242, 244, 246, 269, 277, 279, 297, 298, 300, 323, 333, 344, 351, 351, 356, 356, 360, 391, 404, 421, 421, 481, 510, 515, 545, 570, 571, 575, 588, 595, 615, 620, 622, 623, 643, 653, 657, 657, 697, 697, 731, 732, 923, 934, 937, 938, 1153, 1162, 1166, 1169, 1257, 1287, 1326, 1332], "ζ = 1/4*": [23, 30, 42, 48, 49, 60, 61, 72, 85, 88, 90, 96, 100, 106, 124, 127, 145, 153, 158, 174, 175, 179, 180, 190, 213, 214, 221, 224, 224, 238, 239, 248, 249, 269, 271, 278, 296, 299, 299, 324, 326, 337, 346, 349, 359, 364, 366, 386, 406, 411, 442, 476, 511, 515, 547, 563, 574, 575, 589, 593, 614, 617, 624, 631, 643, 646, 658, 659, 697, 697, 732, 732, 925, 933, 937, 938, 1154, 1161, 1166, 1168, 1261, 1282, 1328, 1332], "ζ = 1/2": [40, 40, 49, 49, 55, 55, 68, 68, 85, 85, 100, 100, 110, 110, 111, 111, 151, 151, 161, 161, 177, 177, 196, 196, 203, 203, 221, 221, 231, 231, 257, 257, 261, 261, 266, 266, 300, 300, 309, 309, 327, 327, 347, 347, 364, 364, 376, 376, 409, 409, 463, 463, 514, 514, 554, 554, 575, 575, 591, 591, 614, 614, 635, 635, 640, 640, 660, 660, 697, 697, 732, 732, 929, 929, 937, 937, 1158, 1158, 1167, 1167, 1271, 1271, 1331, 1331]}}, "density_of_states": {"bin_width_cm-1": 100, "percent_of_modes": [13, 15, 16, 13, 4, 9, 11, 4, 0, 5, 0, 4, 3, 2]}, "mean_frequency_cm-1": 445, "mean_frequency_by_element_cm-1": {"Pb": 82, "Mn": 283, "B": 875, "O": 468}, "debye_temperature_of_the_mean_frequency_K": 853, "widest_gap_cm-1": 215, "branch_groups": [{"branches": 52, "range_cm-1": [0, 481], "kinetic_energy_percent": {"O": 52, "Pb": 23, "Mn": 20}}, {"branches": 16, "range_cm-1": [510, 661], "kinetic_energy_percent": {"O": 87}}, {"branches": 4, "range_cm-1": [697, 732], "kinetic_energy_percent": {"B": 79, "O": 21}}, {"branches": 4, "range_cm-1": [923, 938], "kinetic_energy_percent": {"O": 98}}, {"branches": 4, "range_cm-1": [1153, 1249], "kinetic_energy_percent": {"B": 74, "O": 26}}, {"branches": 4, "range_cm-1": [1257, 1332], "kinetic_energy_percent": {"B": 73, "O": 27}}], "zero_point_energy_meV_per_atom": 82.7, "vibrational_free_energy_meV_per_atom": {"50 K": 82, "100 K": 80, "200 K": 70, "298 K": 53, "600 K": -33, "1000 K": -199}, "vibrational_entropy_J_per_K_mol_atoms": {"50 K": 2.2, "100 K": 6.2, "200 K": 13.7, "298 K": 19.9, "600 K": 33.7, "1000 K": 45.5}, "isochoric_heat_capacity_J_per_K_mol_atoms": {"50 K": 3.7, "100 K": 8.0, "200 K": 13.8, "298 K": 17.3, "600 K": 21.9, "1000 K": 23.7}, "isochoric_specific_heat_at_298_K_J_per_g_K": 0.359, "mean_on_site_force_constant_N_per_m": {"Pb": 116, "Mn": 334, "B": 585, "O": 281}, "rms_displacement_along_one_axis_at_298_K_Å": {"Pb": 0.098, "Mn": 0.077, "B": 0.085, "O": 0.097}, "rms_displacement_along_one_axis_at_0_K_Å": {"Pb": 0.035, "Mn": 0.039, "B": 0.054, "O": 0.058}, "rms_displacement_by_axis_at_298_K_Å": {"Pb": {"a": 0.105, "b": 0.107, "c": 0.081}, "Mn": {"a": 0.09, "b": 0.065, "c": 0.074}, "B": {"a": 0.094, "b": 0.076, "c": 0.084}, "O": {"a": 0.115, "b": 0.081, "c": 0.092}}}, "structure": {"cell": {"a": 6.81, "b": 5.972, "c": 8.599}, "sites": [["Pb", "4c", 0.0449, 0.25, 0.3523], ["Mn", "4a", 0, 0, 0], ["B", "4c", 0.2937, 0.25, 0.7628], ["O", "4c", 0.2136, 0.25, 0.9072], ["O", "4c", 0.3936, 0.25, 0.3957], ["O", "8d", 0.1631, 0.5484, 0.1889]], "relaxed_in": "r²SCAN+U (U = 1.7 eV on Mn)", "starting_structure": "a measured one from the Crystallography Open Database"}, "ground_state": {"method": "r²SCAN+U", "program": "dft", "energy_above_hull_meV_per_atom": 0, "magnetic_order": "ferromagnetic"}, "notes_on_the_results": {"notes": ["The zone's boundary is listed only where a wave doubles the cell. The softest mode there has 85% of its kinetic energy on Pb, and moves the atoms mostly along a. Pb moves furthest.", "The forces are those of its calculated ferromagnetic order at 0 K.", "The remaining notes are on the crystal's structure and ground state.", "The gap depends on the magnetic order: on the k-points of the final runs in r²SCAN+U, an order with opposed spins at +3.9 meV per Mn has a gap about 0.4 eV wider than the given order's."]}, "run_times": {"this_property": ["r²SCAN+U single point, 113 runs (spin-polarised): from 35 s (28 atoms, 192 k-points) to 4.8 min (56 atoms, 96 k-points) on 16 vCPUs (AMD EPYC), summing to 5.6 h.", "PBEsol+U single point, 2 runs (28 atoms, 36 k-points, spin-polarised): 13 to 21 s each on 4 vCPUs (AMD EPYC).", "PBEsol+U single point, 2 runs (28 atoms, spin-polarised): 14 s (120 k-points) and 22 s (192 k-points) on 16 vCPUs (AMD EPYC).", "PBEsol+U search for the lowest filling of the orbitals (28 atoms, 8 k-points, spin-polarised, light settings): 15 s on 4 vCPUs (AMD EPYC).", "PBEsol+U relaxation (28 atoms, 72 k-points, spin-polarised, 8 steps): 24 s on 16 vCPUs (AMD EPYC).", "PBEsol+U single point with band energies, 2 runs (28 atoms, 120 k-points, spin-polarised): 22 s (bands at 21 k-points) and 27 s (bands at 104 k-points) on 16 vCPUs (AMD EPYC).", "PBEsol+U DFPT permittivity and Born charges with their ground state (28 atoms, 72 k-points, further k-points of its own for the field's response, spin-polarised): 88 s on 16 vCPUs (AMD EPYC).", "phonopy, phonon spectrum and thermal properties from given force constants (28 atoms): 7 s on 4 vCPUs (AMD EPYC).", "phonopy, phonon density of states from given force constants (28 atoms): 3 s on 4 vCPUs (AMD EPYC).", "phonopy, phonon dispersion from given force constants (28 atoms): 2 s on 4 vCPUs (AMD EPYC).", "Together these used 91 vCPU-hours."]}}